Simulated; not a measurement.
{"formula": "Ba3Er2O5Cl2", "space_group": "I4/mmm", "property": "refractive index and optical absorption", "method": {"name": "r²SCAN by independent particles, moved to HSE06's gap, without excitons, local fields, phonons or spin–orbit coupling", "program": "our DFT code"}, "notes": ["The 4f electrons of Er are held in the core, so every transition from or to them is missing, and the real crystal can absorb light below these onsets.", "Coordinates of k are in the reciprocal axes of the conventional cell.", "The remaining notes are on the crystal's structure and ground state.", "Er is calculated as trivalent, with its 4f electrons held in the core, so their moment and levels are left out. Its PAW file is pslibrary's, regenerated with an added f projector that was set by agreement with VASP.", "The gap in r²SCAN is usually too narrow, but the 4f levels that are left out, above all Pr's and Tb's, can really lie inside a wide gap, and make the real one narrower still."], "structure": {"cell": {"a": 4.386, "c": 24.819}, "sites": [["Ba", "2a", 0, 0, 0], ["Ba", "4e", 0, 0, 0.1612], ["Er", "4e", 0, 0, 0.4154], ["O", "2b", 0, 0, 0.5], ["O", "8g", 0, 0.5, 0.0956], ["Cl", "4e", 0, 0, 0.2954]], "relaxed_in": "r²SCAN", "starting_structure": "a calculated one from the Open Quantum Materials Database"}, "values": {"refractive_index_at_long_wavelengths": 1.87, "electronic_permittivity": 3.5, "refractive_index_at_589_nm": 1.9, "refractive_index_at_589_nm_by_polarisation": {"across c": 1.9, "along c": 1.91}, "birefringence_at_long_wavelengths": 0.008, "birefringence_at_589_nm": 0.009, "abbe_number": 43, "onset_of_direct_absorption_at_1_per_μm_eV": 6.04, "onset_above_band_gap_eV": 0.82, "onset_of_direct_absorption_at_10_per_μm_eV": 6.45, "direct_absorption_at_589_nm_per_μm": 0, "efficiency_of_an_ideal_solar_cell_0.5_μm_thick_by_direct_absorption_percent": 0.0}, "ground_state": {"method": "r²SCAN", "program": "our DFT code", "energy_above_hull_meV_per_atom": 0, "magnetic_order_without_4f_moments": "none"}, "notes_on_the_results": {"notes": ["Every transition is moved up by 0.99 eV, which makes the least direct gap 5.23 eV, as in HSE06. That is also its band gap, to within 0.02 eV.", "The transition across r²SCAN's least direct gap, at the zone-boundary point k = (0, 0, 1), is forbidden or nearly so: its Kane energy 2|p|²/m is under 0.01 eV. The first transition at that point whose mean Kane energy is 1 eV or more lies 0.84 eV higher.", "Direct absorption that is under 1 per μm, but can still matter in a thick piece, begins at the least direct gap of 5.23 eV.", "Some polarisation reaches 1 per μm at 6.04 eV, and at 6.27 eV all of them do, a spread of 0.24 eV. By axis, it is first reached at 6.04 eV across c and 6.27 eV along c.", "Up to 12 eV, the mean ε₂, smoothed, has peaks of 4.9 at 7.4 eV and 5.7 at 9.3 eV.", "The onsets share the error of HSE06's gap. In our tests on crystals other than halides to which it gave 4 to 6 eV, HSE06 missed 14 measured band gaps by 0.4 eV on average, nearly always too narrow, and 28 edges of absorption by as much, either way."], "on_the_method": {"known_error": "We have no test with 4f electrons held in the core, and in our tests on 54 other crystals with direct gaps over 1.2 eV, it missed the refractive index measured below the gap by 3% on average."}}, "run_times": {"this_property": ["Our DFT code, HSE06 single point with band energies (12 atoms, 25 k-points, bands at 4 k-points): 54 s on 16 vCPUs (AMD EPYC).", "Our DFT code, r²SCAN single point with independent-particle optics, 2 runs (12 atoms, 100 k-points): 14 s (1 k-point for the optics, 50 empty bands) and 5.1 min (72 empty bands) on 4 vCPUs (AMD EPYC).", "Together these used 36 vCPU-minutes."]}}